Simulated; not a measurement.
{"formula": "RhGa3", "space_group": "P4_2/mnm", "property": "plasma frequency and Fermi velocity", "method": {"name": "r²SCAN", "program": "The DFT code and BoltzTraP2 26.3.1", "known_error": "In our tests on 28 metals, its plasma frequencies missed the measured ones by 13% in the median and were mostly too high, most of all in the magnets Fe and FeSn, at 1.7 and 2.6 times the measured."}, "notes": ["BoltzTraP2 interpolated the bands from 196 irreducible k-points. The sums over the Fermi surface are at 300 K, without spin–orbit coupling. The plasma frequency is Drude's, unscreened. All electrons are taken to have one mean free path λ, which isn't calculated. Correlations that make electrons heavier are left out."], "values": {"plasma_frequency_eV": 1.82, "rms_fermi_velocity_1e5_m_per_s": 3.77, "resistivity_times_mean_free_path_1e-16_ohm_m2": 59.1, "lowest_plasma_frequency_eV": 1.55, "highest_plasma_frequency_eV": 2.27, "resistivity_times_mean_free_path_along_best_axis_1e-16_ohm_m2": 39.1, "resistivity_times_mean_free_path_along_worst_axis_1e-16_ohm_m2": 79.5}, "structure": {"cell": {"a": 6.482, "c": 6.58}, "sites": [["Rh", "4f", 0.1597, 0.1597, 0], ["Ga", "4c", 0, 0.5, 0], ["Ga", "8j", 0.357, 0.357, 0.2489]], "relaxed_in": "r²SCAN", "starting_structure": "a calculated one from the Materials Project"}, "ground_state": {"method": "r²SCAN", "program": "dft", "energy_above_hull_meV_per_atom": 16, "magnetic_order": "none"}, "notes_on_the_results": {"notes": ["The plasma frequency is 1.55 eV in the ab plane and 2.27 along c, with a root mean square of 1.82. On their own k-mesh, these sums have 0.15 states per eV and atom at the Fermi level.", "The resistivity times λ is 79.5 × 10⁻¹⁶ Ω m² in the ab plane and 39.1 along c, with a harmonic mean of 59.1.", "The remaining notes are on the crystal's structure and ground state.", "Another structure of this formula, in space group Cmcm, lies 16 meV per atom below the crystal."]}, "run_times": {"this_property": ["r²SCAN single point with band energies, 5 runs (16 atoms, 144 k-points): from 11 s (bands at 36 k-points) to 28 s (bands at 320 k-points) on 16 vCPUs (AMD EPYC), summing to 89 s.", "BoltzTraP2, band interpolation and Boltzmann transport, 3 runs (16 atoms, 6 bands): from 4 s (36 irreducible k-points) to 5 s (196 irreducible k-points) on 4 vCPUs (AMD EPYC), summing to 13 s.", "Together these used 25 vCPU-minutes."]}}